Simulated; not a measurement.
{"formula": "Sr4Hf3SnO12", "space_group": "P-1", "property": "point defect", "of": {"defect": "Li on Sr's site", "site": ["Sr", "2i", 0.0061, 0.5249, 0.2511]}, "method": {"name": "r²SCAN supercell at one k-point, searched from several starting structures in PBEsol, corrected for its size, and set against HSE06's band edges", "program": "VASP 6.6.1, with our DFT code for the band edges and the permittivity, and pydefect 0.10.1 for the correction", "known_error": "Twenty-four acceptors' levels were 0.26 eV from measured ones on average, and mostly too deep, and localised holes were up to 0.8 eV too deep; formation energies were 0.5 eV off for Schottky and Frenkel pairs, nearly all in halides, and a like calculation of neutral oxygen vacancies was 0.8 eV off."}, "notes": ["The remaining notes are on the crystal's structure and ground state.", "The gap in r²SCAN is typically 20 to 30% too narrow, by our tests."], "caution": "Some of these results are doubtful; see the notes after them.", "structure": {"cell": {"a": 5.757, "b": 5.779, "c": 8.146, "alpha": 90.03, "beta": 90.02, "gamma": 90.03}, "sites": [["Sr", "2i", 0.0061, 0.5249, 0.2511], ["Sr", "2i", 0.4955, 0.0256, 0.2514], ["Hf", "1a", 0, 0, 0], ["Hf", "1b", 0, 0, 0.5], ["Hf", "1e", 0.5, 0.5, 0], ["Sn", "1h", 0.5, 0.5, 0.5], ["O", "2i", 0.0668, 0.0145, 0.7498], ["O", "2i", 0.215, 0.285, 0.035], ["O", "2i", 0.2227, 0.2787, 0.4638], ["O", "2i", 0.2792, 0.7775, 0.4647], ["O", "2i", 0.2851, 0.7848, 0.0346], ["O", "2i", 0.4323, 0.5134, 0.749]], "relaxed_in": "r²SCAN", "starting_structure": "a guess, made by putting other elements into another crystal's structure, and relaxing or resizing it with learned potentials"}, "values": {"host_band_gap_eV": 5.93, "stable_charges": [1, 0, -1], "transition_levels": [{"charges": "+1/0", "above_valence_band_eV": null, "below_conduction_band_eV": null}, {"charges": "0/-1", "above_valence_band_eV": 0.95, "below_conduction_band_eV": 4.98, "kind": "hole localised at the defect"}], "formation_energy_with_fermi_level_at_valence_band_top_eV": {"+1": 1.85, "0": 2.26, "-1": 3.21}, "formation_energy_with_fermi_level_in_mid_gap_eV": 0.25, "growth_for_these_energies": {"favours_the_defect": "most", "chemical_potentials_from_elements_at_0_K_eV": {"Li": -2.79, "Sr": -5.75}, "in_equilibrium_with": ["O₂ gas at 1000 K and 1 bar", "solid SrHfO₃ from the Materials Project", "solid HfO₂ from the Materials Project", "solid Li₂SnO₃"]}, "unpaired_electrons": {"+1": 0, "0": 1, "-1": 0}, "capture_of_a_carrier": {"charge_before": 0, "captures": "electron", "zero_phonon_line_eV": 4.98, "relaxation_energy_eV": 1.12, "mean_phonon_energy_meV": 50, "huang_rhys_factor": 22.3, "classical_barrier_to_nonradiative_capture_eV": 3.3, "emission_peak_if_radiative_eV": 3.85, "emission_width_at_300_K_eV": 0.65}}, "ground_state": {"method": "r²SCAN", "program": "our DFT code", "energy_above_hull_meV_per_atom": 0, "magnetic_order": "none"}, "notes_on_the_results": {"notes": ["Charges from +3 to −1 were calculated, in a supercell of 80 atoms whose images lie 11.5 Å apart. There, at one mean-value k-point, away from Γ, VASP relaxed 16 defect structures with PBEsol, and then, with r²SCAN, the best at each charge that the defect held. A relaxation stops, often at its first step in the second functional, once it is predicted to gain under 4 meV more in the first or 8 meV in the second, and that gain is counted. One that runs out of steps may have up to 50 meV left. The size correction (after Kumagai and Oba) uses a static permittivity of 23 to 28 by axis. Of two sites it is on the one that is lowest at a charge of −1, by 0.00 eV in PBEsol. Its other charges were started only there, and on another site its levels may differ.", "Aligned by the mean electrostatic potential, HSE06's valence-band top lies 0.75 eV below r²SCAN's, and its conduction-band bottom 0.25 eV above r²SCAN's, whose gap is 4.93 eV with the supercell's settings. These values leave out spin–orbit coupling, which hardly changes the ground state's gap. Unless it is said below, a deep level stays put while those edges move, so its depth changes by that edge's shift.", "The level (+1/0) isn't settled, since if the localised hole comes out too deep, it comes out too near the valence band. The crossing (+1/−1) doesn't depend on that, and lies 0.68 eV above the valence-band top. At the level (0/−1) the hole is localised on a single O (one with 1 Hf, 1 Li, 1 Sn and 2 Sr neighbours). Its energy is taken from the orbital that it empties, in the distorted cell with that orbital filled, since r²SCAN would spread it out, and moves with the valence-band top from r²SCAN to HSE06.", "At a charge of −1, it has 4 O at 2.15 to 2.41 Å, where Sr had 8 O at 2.53 to 2.90 Å (of which 5 O are now 3.41 to 3.79 Å away), and lies 0.9 Å off the site. At a charge of +1, it has 4 O at 2.03 to 3.04 Å, where Sr had 8 O at 2.53 to 2.90 Å (of which 4 O are now 3.17 to 3.63 Å away), and lies 0.7 Å off the site, and one O atom has moved 1.4 Å off its site, and two O have formed a bond of 1.52 Å. At a charge of 0 the defect has the localised hole. 74% of its orbital is on one O, with 7% on another O nearby. The first O's bond to Hf, of 2.06 Å, lengthens by 0.15 Å, its bond to Sn, of 2.06 Å, lengthens by 0.06 Å, its bond to Li, of 2.41 Å, lengthens by 0.57 Å, and its 2 bonds to Sr, of 2.67 to 3.25 Å, change by between −0.04 and +0.04 Å. The O moves 0.23 Å relative to those neighbours.", "At a charge of 0 the defect can capture an electron from the conduction-band bottom, which frees 4.98 eV. The atoms then move, by 3.5 amu^½ Å in mass-weighted distance, and give 1.12 eV to phonons, so the emission peaks at 3.85 eV. Of that relaxation, 0.35 eV is the correction for the cell's size, mostly for the ions' polarisation beyond it. The motion and its forces are only those within the cell. By the forces that set off that motion, the phonons' mean energy is 50 meV, and so the Huang–Rhys factor is 22. That makes the band 0.56 eV wide at half its height in the cold, and 0.65 eV at 300 K. The two states' parabolas cross 3.3 eV up, which is the classical barrier to capture without light. Any error in HSE06's gap passes into these energies. Stiff modes rule the phonons' mean energy, so the Huang–Rhys factor is a lower bound. The electron is taken from its band's edge, though by this method it first traps itself in this crystal, by 0.69 eV, which would lower the zero-phonon line by as much. In our tests in GaN, this method's emission peaks were 0.15 to 0.9 eV too low.", "By this method a hole also traps itself in the perfect crystal, by 0.52 eV, so no more than the rest of its depth binds it to the defect.", "These numbers aren't settled, and are only for information. Counted from the valence-band top, the runs put the level (+1/0) at 0.41 eV.", "O₂ is taken as no richer than at 1000 K and 1 bar, and all else is at 0 K. With the Fermi level less than 2.71 eV below the conduction-band bottom its energy is below zero, so it would form until it had pushed the Fermi level back.", "The charge 0 is stable by only 0.27 eV, which is within this method's error, so it may not be stable at all. This Li has no valence electron left to give once the defect's charge is −1, so at +1 the further holes are on the host's atoms. Only the nearest neighbours are listed, so longer bonds may be left out. HSE06 often makes so wide a gap too narrow, by a few tenths of an eV or, in the widest, by over 2 eV, so levels may lie further from one edge or both than is given, and one just inside the true gap may be missed. The edges' error also passes into the formation energies of charged states, and of those with a shallow or localised carrier."]}, "run_times": {"this_property": ["Our DFT code, r²SCAN single point (20 atoms, 36 k-points): 15 s on 4 vCPUs (Intel Xeon).", "Our DFT code, HSE06 single point with band energies (20 atoms, 24 k-points, bands at 2 k-points): 1.9 min on 16 vCPUs (AMD EPYC).", "Our DFT code, r²SCAN single point with band energies (20 atoms, 64 k-points, bands at 4 k-points): 11 s on 16 vCPUs (AMD EPYC).", "Our DFT code, r²SCAN DFPT Γ-point phonons, permittivity and Born charges with their ground state (20 atoms, 36 k-points, further k-points of its own for the field's response): 65 s on 16 vCPUs (AMD EPYC).", "pydefect, finite-size charge corrections, 27 runs: 2 to 4 s each on 4 vCPUs (AMD EPYC), summing to 67 s.", "Its runs, timed or not, include those on the perfect crystal, and any on an element, but not those behind its hull of competing phases."]}}